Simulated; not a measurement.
{"step": "a step that breaks N2–H264 and O231–H265 and forms N2–H265 and O231–H264, which the search gave in place of N–H + H on an anion → bare N + H₂, in a cell of charge +1", "site": "a dangling bond on N, backed by three Ga", "place": "1.2 Å into the GaN from interface 2, the N face, (000-1), of GaN under HfO₂", "stack": "HfO₂ on GaN(0001)", "model": "The clean cell has 263 atoms and is 11.5 × 11.5 Å in the plane. It repeats 13 Å of GaN and 10 Å of amorphous HfO₂, with no vacuum. The cell is a periodic stack of 13 Å of GaN(0001), at its own r²SCAN lattice in the plane, and 10 Å of amorphous HfO₂, of about 9.7 g/cm³. The channel's two faces have 14 Ga–O, 12 N–Hf, 3 N–H and 1 Ga–H bonds. The film has just enough oxygen to close every shell. The learned potentials NEP89 and PET-MAD melted the film and cooled it over about 110 ps, with restraints that kept the faces' chosen bonds, the layers and a small dipole, and kept it from crystallising. It was chosen from several such quenches for a clean gap and a weak field in the channel, in r²SCAN. r²SCAN made and undid 12 defects in it, to let it settle, and relaxed its atoms and its period. A real interface has many local structures, and this is only one model.", "method": "Plane-wave PAW DFT in our DFT code, with waves that fade out about a cutoff of 510 eV and end at 561, the one k-point (¼, ¼, ¼) and 0.01 eV of Gaussian smearing. A model of springs sketched routes for this step, with its possible partners and the sides from which they meet. PET-MAD and another learned potential followed those, and proposed 5 routes. The meta-GGA r²SCAN took a single point at each one's top, and relaxed the ends of each, with all atoms free in a fixed lattice. It ran a climbing-image nudged elastic band of five inner images on 1 of them. The screened hybrid HSE06 then relaxed that route's ends and band again. The values in the double range-separated hybrid HISS are single points on HSE06's structures. A charge's periodic images are removed by this study's own solution of Komsa and Pasquarello's model for layered dielectrics. A band edge is the bulk's in the same functional, lined up by the potential in its layer. Every functional's start, top and end were solved with a search for lower electronic states. This is one step at one site of one model, and another mechanism can be lower. The energies have no vibrations, tunnelling or temperature.", "known_errors": "Against 10 measured activation energies of H₂'s reaction with dangling bonds and of the H's loss, with zero-point terms, HSE06 was 0.35 eV off on average (16% of their size). That missed our marks, but beat predicting no change between like cases. The others' mean misses were: HISS 0.36 eV (17%), r²SCAN 0.39 eV (18%). At the Si and Ge of a channel, its barriers counted from H₂ in the gas were on average 0.33 eV too low (21%), and its energies to free an H atom 0.48 eV too high (18%). Some of the measured barriers count from H₂ dissolved in the oxide, which could move that first error by 0.1 eV (6%) either way. Those are all in Si, SiGe, SiC or SiO₂, and no other material's, passivant's or step's energy was checked. This stack's HSE06 barrier for holes from GaN into amorphous HfO₂, at its (0001) face, is 0.45 eV (75%) over the median of 5 laboratories' measurements, which span 1.1 eV. This stack's HSE06 barrier for holes from GaN into amorphous HfO₂, at its (000-1) face, is 0.71 eV (51%) under one laboratory's measurement. In 162 cases drawn at random, a wider search from another seed found a top over 0.1 eV lower in r²SCAN for 11, by up to 1.05 eV (65% of its barrier). In 124 cases, VASP's r²SCAN barrier on the same structures differed by 0.01 eV on average (0.9%). A site alone was relaxed once from the clean stack's structure, with no search for lower forms. ", "notes": ["The path was begun for the named step, so a more direct one between these ends can be much lower.", "In HSE06 and r²SCAN the step between the relaxed ends differs from its name, as O231–H264 also forms and H264–H265 is parted at both ends."], "conventions": "The reaction energy is the end's less the start's. Each is this route's own local minimum, with the reactants or the products side by side, and their lowest form can lie well under it. Atoms keep their numbers in the clean stack, but for added ones and the site's own H, which follow those, and z runs across the layers. Each near atom is given in one periodic image, so a bond may cross the cell's edge. An IAO charge is an atom's charge in our DFT code's intrinsic atomic orbitals. This thin cell's gap is wider than the bulk's, so it can hold a carrier on atoms that it would leave in a thick layer.", "bonds_in_HSE06": {"broken": ["N2–H264", "O231–H265"], "formed": ["N2–H265", "O231–H264"]}, "barrier_eV": {"HSE06": 1.39, "HISS": 1.43, "r²SCAN": 1.34}, "reverse_barrier_eV": {"HSE06": 1.39, "HISS": 1.44, "r²SCAN": 1.34}, "reaction_energy_eV": {"HSE06": 0.0, "HISS": 0.0, "r²SCAN": 0.0}, "eV over the neutral dangling bond alone, H₂ in the gas and a hole at the valence edge of GaN": {"start": {"HSE06": -4.08, "HISS": -4.51, "r²SCAN": -3.27}, "top": {"HSE06": -2.69, "HISS": -3.08, "r²SCAN": -1.93}, "end": {"HSE06": -4.08, "HISS": -4.51, "r²SCAN": -3.27}}, "agreement_of_the_functionals": {"spread_of_the_barrier": "0.09 eV, or 6% of HSE06's barrier", "all_give_the_reaction_energy_one_sign": true}, "paths": {"HSE06": {"distance_along_it_angstrom": [0.0, 1.68, 3.24, 4.51, 5.75, 7.07, 8.39], "uncorrected_energy_eV": [0.0, 0.14, 1.37, 1.01, 0.62, 0.09, 0.0], "lengths_angstrom": {"N2–H264": [1.01, 1.02, 1.04, 1.03, 1.05, 1.89, 2.49], "N2–H265": [2.49, 1.77, 1.12, 1.02, 1.03, 1.02, 1.01], "O231–H264": [1.89, 2.23, 2.29, 1.86, 1.58, 0.96, 0.97], "O231–H265": [0.97, 0.97, 1.42, 2.45, 2.66, 2.17, 1.89], "H264–H265": [1.79, 1.42, 1.37, 1.5, 1.52, 1.47, 1.79]}}, "r²SCAN": {"distance_along_it_angstrom": [0.0, 1.11, 2.16, 3.13, 4.57, 5.5, 7.07], "uncorrected_energy_eV": [0.0, 0.1, 0.42, 1.32, 0.91, 0.22, 0.0], "lengths_angstrom": {"N2–H264": [1.02, 1.02, 1.02, 1.04, 1.04, 1.61, 2.4], "N2–H265": [2.39, 1.86, 1.74, 1.12, 1.03, 1.04, 1.02], "O231–H264": [1.91, 2.18, 2.16, 2.29, 1.71, 0.99, 0.97], "O231–H265": [0.97, 0.97, 0.97, 1.44, 2.56, 2.3, 1.91], "H264–H265": [1.75, 1.46, 1.31, 1.37, 1.49, 1.48, 1.75]}}}, "hydrogen's_vibrations_in_r²SCAN": {"moving_atoms_with_all_others_held": ["H264", "H265"], "harmonic_modes_per_cm": {"start": [596, 874, 919, 1156, 3354, 3541], "top": [217, 644, 1113, 1318, 2129, 3023], "end": [594, 875, 919, 1155, 3355, 3538]}, "note": "The top's unstable mode needs atoms that are held here, so it isn't among these, and the top's zero-point term keeps a mode too many.", "zero_point_energy_to_add_eV": {"barrier": {"H": -0.124, "D": -0.088}, "reverse_barrier": {"H": -0.123, "D": -0.087}, "reaction_energy": {"H": 0.0, "D": 0.0}}}, "rates": {"about": "Estimates as (kT/h) exp(−barrier/kT), with any zero-point term above, and with no entropy or tunnelling. They are for atoms that already lie as at that end, so the supply of a reactant isn't in them. A barrier under 0.15 eV has none, nor has a path with no top between its ends, or an end that is held or that lies over a dip. The isotope ratio is from the harmonic partition functions of the modes above. An error of 0.1 eV is a factor of 18 at 125 °C, and of 6 at 400 °C.", "forward at 125 °C": {"log10_per_second": {"HSE06": -3.1, "HISS": -3.6, "r²SCAN": -2.5}, "spread_in_decades": 1.1, "rate_over_that_with_D_for_every_moving_H": 2.5}, "forward at 400 °C": {"log10_per_second": {"HSE06": 3.7, "HISS": 3.4, "r²SCAN": 4.0}, "spread_in_decades": 0.6, "rate_over_that_with_D_for_every_moving_H": 1.7}, "reverse at 125 °C": {"log10_per_second": {"HSE06": -3.1, "HISS": -3.8, "r²SCAN": -2.5}, "spread_in_decades": 1.3, "rate_over_that_with_D_for_every_moving_H": 2.5}, "reverse at 400 °C": {"log10_per_second": {"HSE06": 3.7, "HISS": 3.3, "r²SCAN": 4.0}, "spread_in_decades": 0.7, "rate_over_that_with_D_for_every_moving_H": 1.7}}, "electrons_in_HSE06": {"gap of GaN, eV": 3.21, "start": {"iao_charges": {"H264": 0.3, "H265": 0.38, "N2": -0.84, "O231": -0.76}}, "top": {"iao_charges": {"H264": 0.33, "H265": 0.33, "N2": -0.84, "O231": -0.82}}, "end": {"iao_charges": {"H264": 0.38, "H265": 0.3, "N2": -0.84, "O231": -0.77}}}, "ends_in_HSE06": {"start": [{"atom": "H264", "bonds_angstrom": {"N2": 1.015}}, {"atom": "H265", "bonds_angstrom": {"O231": 0.97}}, {"atom": "N2", "bonds_angstrom": {"H264": 1.015, "Ga20": 1.929, "Ga23": 1.941, "Ga17": 1.957}, "bond_angles_degrees": [102.1, 104.9, 106.7, 110.7, 113.3, 117.8]}, {"atom": "O231", "bonds_angstrom": {"H265": 0.97, "Hf250": 2.127, "Hf226": 2.226}, "bond_angles_degrees": [95.2, 102.5, 126.7]}], "end": [{"atom": "H264", "bonds_angstrom": {"O231": 0.971}}, {"atom": "H265", "bonds_angstrom": {"N2": 1.015}}, {"atom": "N2", "bonds_angstrom": {"H265": 1.015, "Ga20": 1.929, "Ga23": 1.941, "Ga17": 1.957}, "bond_angles_degrees": [102.1, 104.9, 106.6, 110.7, 113.3, 117.8]}, {"atom": "O231", "bonds_angstrom": {"H264": 0.971, "Hf250": 2.127, "Hf226": 2.228}, "bond_angles_degrees": [95.0, 102.5, 126.7]}]}, "near_atoms_in_HSE06_angstrom": {"start": {"H265": [0.68, 1.34, -0.89], "N2": [0.45, -0.1, 1.14], "H264": [0.47, -0.13, 0.12], "O231": [-0.11, 0.96, -1.31], "Ga17": [-0.95, 1.16, 1.64], "Ga23": [0.02, -1.94, 1.57], "Hf213": [-2.3, -0.99, -0.85], "O244": [2.3, -0.73, -1.78], "O206": [-0.84, -1.45, -2.05], "Ga20": [2.19, 0.56, 1.65], "Hf250": [-1.49, 2.57, -1.22], "Hf226": [0.97, 0.23, -3.12], "O243": [2.19, 1.67, -1.96], "N3": [-0.63, 2.93, 0.86], "N7": [2.57, 2.31, 0.84], "Hf252": [3.67, 0.53, -1.03], "O233": [-1.54, 1.83, -3.19], "N38": [-0.03, -1.85, 3.55], "N32": [-0.93, 1.22, 3.58], "O254": [0.33, 3.88, -1.67], "Ga47": [0.4, -0.06, 4.18], "N35": [2.17, 0.5, 3.58], "Hf215": [2.65, 3.57, -1.45]}, "top, those over 0.1 Å from the start": {"H265": [0.0, 0.0, 0.0], "N2": [0.47, 0.14, 1.01], "H264": [0.93, 0.88, 0.46], "O231": [-0.61, 0.5, -1.18], "Ga17": [-1.01, 1.28, 1.72], "Hf213": [-2.18, -0.98, -1.02], "O244": [2.13, -0.83, -1.86], "O206": [-0.86, -1.68, -2.28], "Ga20": [2.37, 0.61, 1.75], "Hf250": [-1.43, 2.43, -1.18], "Hf226": [0.76, 0.27, -3.03], "O243": [1.95, 1.61, -1.88], "Hf252": [3.52, 0.43, -1.12], "O233": [-1.37, 1.75, -3.2]}, "end, those over 0.1 Å from the start": {"H265": [0.47, -0.12, 0.12], "H264": [0.68, 1.33, -0.89]}}, "run_times": ["r²SCAN relaxation in our DFT code (263 atoms): 176 s on 16 vCPUs (AMD EPYC).", "r²SCAN single point with a search for lower states in our DFT code, 5 runs (262 to 264 atoms): 182 to 769 s each on 32 vCPUs (AMD EPYC, Intel Xeon).", "sketches of the reaction's routes from a model of springs: 4 s on 2 vCPUs (AMD EPYC).", "searches for saddles and their ends with a learned potential, and not DFT (264 atoms): 23 s on one shared H100.", "r²SCAN single point in our DFT code, 5 runs (264 atoms): 117 to 231 s each on 16 vCPUs (AMD EPYC, Intel Xeon).", "r²SCAN relaxation of a reaction's end in our DFT code, 15 runs (262 to 264 atoms): 140 to 3,348 s each on 16 vCPUs (AMD EPYC, AMD EPYC 9755, Intel Xeon, Intel Xeon 6975P-C).", "search of the reaction's routes with the learned potential PET-MAD (264 atoms): 901 s on 16 vCPUs (AMD EPYC).", "r²SCAN elastic band in our DFT code (264 atoms): 803 s on 32 vCPUs (AMD EPYC).", "HSE06 relaxation in our DFT code (263 atoms): 33 s on one H200.", "HSE06 single point with a search for lower states in our DFT code (263 atoms): 1,140 s on 32 vCPUs (AMD EPYC).", "HSE06 relaxation of a reaction's end in our DFT code (264 atoms): 894 s on 32 vCPUs (Intel Xeon).", "HSE06 relaxation of a reaction's end in our DFT code, 2 runs (262 to 264 atoms): 25 to 38 s each on one H100.", "HSE06 elastic band in our DFT code (264 atoms): 183 s on one H100.", "HSE06 single point with a search for lower states in our DFT code, 4 runs (262 to 264 atoms): 55 to 61 s each on one H100.", "HISS single point with a search for lower states in our DFT code, 4 runs (262 to 264 atoms): 74 to 77 s each on one H100.", "HISS single point with a search for lower states in our DFT code (263 atoms): 1,463 s on 32 vCPUs (AMD EPYC).", "r²SCAN displacements of hydrogen in our DFT code, 3 runs (264 atoms): 495 to 918 s each on 16 vCPUs (AMD EPYC, Intel Xeon, Intel Xeon 6975P-C)."]}